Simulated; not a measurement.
{"formula": "YbCd6", "space_group": "I23", "property": "relaxed structure and ground state", "method": {"name": "PBEsol", "program": "dft", "in_general": "The crystal is relaxed with density functional theory in a plane-wave PAW code, using PBEsol, a GGA functional, with spin. DFT starts from a learned potential's guess (PET-MAD or PET-OMat) where that lies near the starting structure, and from the starting structure too where the guess goes far. A few collinear magnetic orders are tried wherever a moment survives, and the relaxation keeps the starting symmetry unless such an order lowers it. All this is at 0 K, for perfectly ordered crystals, without zero-point energy, spin–orbit coupling, a Hubbard U or long-range dispersion forces.", "caveats": ["PBEsol puts Yb's filled 4f levels too high, which narrows the gap of a compound of divalent Yb or closes it, and its volume can be 10% too small.", "In the real crystal, the Cd₄ tetrahedron at the centre of each cluster takes several orientations at random. Here they all have the same idealised one, with corners on the threefold axes."]}, "notes": ["PBEsol puts Yb's filled 4f levels too high, which narrows the gap of a compound of divalent Yb or closes it, and its volume can be 10% too small."], "structure": {"cell": {"a": 15.416}, "sites": [["Yb", "24f", -0.0017, 0.1877, 0.3002], ["Cd", "24f", -0.0004, 0.2391, 0.0929], ["Cd", "8c", 0.4341, 0.4341, 0.4341], ["Cd", "24f", 0.2002, 0.1173, 0.3396], ["Cd", "8c", 0.1572, 0.1572, 0.1572], ["Cd", "24f", -0.0013, 0.4043, 0.3438], ["Cd", "12d", 0.4066, 0, 0], ["Cd", "8c", 0.8285, 0.8285, 0.8285], ["Cd", "24f", 0.7995, 0.884, 0.6548], ["Cd", "12e", 0.1873, 0, 0.5]], "relaxed_in": "PBEsol", "starting_structure": "one of 1971 from the Crystallography Open Database, in which we moved one misplaced Cd site", "before_relaxation": {"space_group": "I23", "cell": {"a": 15.638}, "sites": [["Yb", "24f", 0, 0.1879, 0.3014], ["Cd", "24f", 0, 0.2305, 0.0914], ["Cd", "8c", 0.43, 0.43, 0.43], ["Cd", "24f", 0.201, 0.114, 0.3434], ["Cd", "8c", 0.1645, 0.1645, 0.1645], ["Cd", "24f", 0, 0.4055, 0.3488], ["Cd", "12d", 0.4065, 0, 0], ["Cd", "8c", 0.8355, 0.8355, 0.8355], ["Cd", "24f", 0.799, 0.886, 0.6566], ["Cd", "12e", 0.1956, 0, 0.5]]}}, "values": {"volume_Å3_per_atom": 21.81, "density_g_per_cm3": 9.22, "formation_energy_eV_per_atom": -0.215, "band_gap_eV": 0.0, "magnetic_order": "none"}, "notes_on_the_results": {"notes": ["Relaxed YbCd₆: space group I23, 84 atoms in the primitive cell, 21.81 Å³ per atom, 9.22 g/cm³", "Neighbours: Yb has 16 Cd at 3.23 to 3.63 Å. Cd1, Cd7 and Cd8 have 7 Cd at 2.82 to 3.08 Å and 3 Yb at 3.23 to 3.38 Å. Cd2 has 7 Cd (1 at 2.82, 3 at 2.87 and 3 at 2.88 Å). Cd3 has 7 Cd at 2.90 to 3.07 Å and 3 Yb (1 at 3.25 and 2 at 3.35 Å). Cd4 has 6 Cd (3 at 2.91 and 3 at 2.95 Å) and 3 Yb at 3.33 Å. Cd5 has 9 Cd at 2.79 to 3.18 Å and 3 Yb (1 at 3.41, 1 at 3.44 and 1 at 3.46 Å) [icosahedron]. Cd6 has 9 Cd at 2.88 to 3.23 Å and 2 Yb at 3.33 Å. Cd9 has 10 Cd at 2.79 to 3.23 Å and 2 Yb at 3.63 Å [icosahedron].", "DFT ends in this structure both from the starting structure and from a learned potential's guess.", "Formation energy: −0.215 eV per atom, from fcc Yb (space group Fm-3m) and hcp Cd (space group P6_3/mmc).", "Magnetism: no moments. No lower state came from starting with parallel spins.", "Band gap (PBEsol): none, so it is a metal. The density of states at the Fermi level, averaged over about 0.1 eV, is 0.54 per eV per atom."]}, "run_times": {"this_calculation": ["The learned potential PET-MAD, first guess at the structure, which DFT may not use (84 atoms): 17 s on 4 vCPUs (AMD EPYC).", "PBEsol single point, 5 runs (84 atoms): from 92 s (3×3×3 k-mesh, light settings) to 7.2 min (3×3×3 k-mesh, spin-polarised, light settings) on 16 vCPUs (AMD EPYC), summing to 26 min.", "PBEsol relaxation, 2 runs (84 atoms): 5.0 min (2×2×2 k-mesh, 5 steps) and 12 min (3×3×3 k-mesh, 6 steps) on 16 vCPUs (AMD EPYC).", "PBEsol single point with band energies (84 atoms, 3×3×3 k-mesh, bands at 25 k-points): 18 min on 16 vCPUs (AMD EPYC).", "Together these used 16 vCPU-hours."]}}